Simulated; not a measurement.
{"formula": "Ba6As2ON", "space_group": "P2_1/c", "property": "band gap", "method": {"name": "HSE06, without phonons or spin–orbit coupling", "program": "dft", "known_error": "In our tests HSE06 closed several narrow gaps, of up to 0.3 eV, and an optical one of 0.75 eV. A zero can also be false where the real crystal has a lower symmetry."}, "notes": ["The calculation keeps the crystal's symmetry, so it could miss a gap that needs orbitals or charges to order, or atoms to pair."], "values": {"band_gap_eV": 0.0}, "structure": {"cell": {"a": 7.488, "b": 7.564, "c": 13.017, "beta": 125.18}, "sites": [["Ba", "4e", 0.1824, 0.0131, 0.2511], ["Ba", "4e", 0.2477, 0.7082, 0.037], ["Ba", "4e", 0.3275, 0.2103, 0.0349], ["As", "4e", 0.2603, 0.0395, 0.75], ["O", "2a", 0, 0, 0], ["N", "2d", 0.5, 0, 0.5]], "relaxed_in": "r²SCAN+rVV10", "starting_structure": "a calculated one from the Alexandria database"}, "ground_state": {"method": "r²SCAN+rVV10", "program": "dft", "energy_above_hull_meV_per_atom": 44, "band_gap_eV": 0.0, "magnetic_order": "none"}, "run_times": {"this_property": ["HSE06 single point with band energies (20 atoms, 24 k-points, bands at 9 k-points): 23 s on 32 vCPUs (AMD EPYC)."]}}